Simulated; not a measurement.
{"formula": "KCuS", "space_group": "Pnma", "property": "point defect", "of": {"defect": "S vacancy"}, "method": {"name": "DD-RSH-CAM supercell at one k-point, with the atoms held where r²SCAN+rVV10 left them after a search in PBEsol, and corrected for its size", "program": "VASP 6.6.1, with our DFT code for the band gap and the permittivities, and pydefect 0.10.1 for the correction", "known_error": "Seven anion vacancies' levels were 0.2 eV from measured ones on average."}, "notes": ["Charges from +2 to 0 were calculated, in a supercell of 48 atoms whose images lie 12.1 Å apart. There, at one mean-value k-point, away from Γ, VASP relaxed five defect structures with PBEsol, and then, with r²SCAN+rVV10, the best at each charge that the defect held. A relaxation stops, often at its first step in the second functional, once it is predicted to gain under 4 meV more in the first or 8 meV in the second, and that gain is counted. One that runs out of steps may have up to 50 meV left. The size correction (after Kumagai and Oba) uses a static permittivity of 5.1 to 6.7 by axis.", "The remaining notes are on the crystal's structure and ground state.", "A real form can lie above another if it is made at high pressure or temperature. DFT can also misrank two forms, as r²SCAN puts rutile above anatase, and hcp Co above bcc.", "r²SCAN+rVV10 puts Cu's and Ag's filled d levels too high, so such a compound's gap is typically 0.6 to 1.1 eV too narrow, and can close."], "caution": "Some of these results are doubtful; see the notes after them.", "structure": {"cell": {"a": 10.629, "b": 5.224, "c": 6.179}, "sites": [["K", "4c", 0.1556, 0.25, 0.4791], ["Cu", "4a", 0, 0, 0], ["S", "4c", 0.4114, 0.25, 0.7278]], "relaxed_in": "r²SCAN+rVV10", "starting_structure": "a calculated one from the Materials Project"}, "values": {"host_band_gap_eV": 4.66, "stable_charges": [1, 0], "further_charges_may_be_stable": true, "transition_levels": [{"charges": "+1/0", "above_valence_band_eV": 1.74, "below_conduction_band_eV": 2.91}]}, "ground_state": {"method": "r²SCAN+rVV10", "program": "our DFT code", "energy_above_hull_meV_per_atom": 24, "magnetic_order": "none"}, "notes_on_the_results": {"notes": ["VASP then ran DD-RSH-CAM on two of the defect's structures and on the perfect cell, with the atoms held. Those are the states that were stable in r²SCAN or might become so, and the hybrid hasn't tested any other charge. The valence-band top is the perfect cell's highest level, moved by r²SCAN's step from its k-point to the true top, and the gap of 4.7 eV is DD-RSH-CAM's by our DFT code. DD-RSH-CAM's share of exact exchange falls from 100% at short range to 27% at long range, which is the inverse of the crystal's electronic permittivity, and is half way between at 0.4 Å. In our tests DD-RSH-CAM gives Cu₂O its measured gap, but makes those of CuCl, CuBr and CuI 0.5 to 0.8 eV too wide.", "As the Fermi level rises through the gap, the defect's charge goes from +1 to 0. (+1/0) lies 1.74 eV above the valence-band top and 2.91 eV below the conduction-band bottom. No negative state was found to be stable in the gap.", "Counting from the valence-band top, the study from r²SCAN+rVV10's energies, in HSE06's gap of 2.9 eV, has (+1/0) at 0.52 eV. That puts (+1/0) 2.42 eV below HSE06's conduction-band bottom.", "At a charge of +1, with one unpaired electron and 81% of the atoms' spin on two Cu and two S, its 2 nearest Cu (at first 2.14 Å away) move about 0.1 Å inwards. At a charge of 0, its 2 nearest Cu (at first 2.14 Å away) move about 0.15 Å inwards.", "No run was made at a negative charge, since the search stops where PBEsol shows no level of the defect's own for more electrons, so such a state isn't ruled out.", "The remaining notes are on the crystal's structure and ground state.", "Another structure of this formula, one from Alexandria in space group Cmcm, lies 12 meV per atom below the crystal."]}, "run_times": {"this_property": ["Our DFT code, r²SCAN DFPT permittivity and Born charges with their ground state (12 atoms, 48 k-points, further k-points of its own for the field's response): 45 s on 16 vCPUs (AMD EPYC).", "Our DFT code, RPA@r²SCAN dielectric matrix at one q-point with its ground state (12 atoms, 2 k-points, 1,431 empty bands, 150 eV screening cutoff): 36 s on 16 vCPUs (AMD EPYC).", "Our DFT code, DD-RSH-CAM single point (12 atoms, 32 k-points): 96 s on 16 vCPUs (AMD EPYC).", "Our DFT code, DD-RSH-CAM's screened stand-in single point with band energies (12 atoms, 32 k-points, bands at 1 k-point): 96 s on 16 vCPUs (AMD EPYC).", "Our DFT code, r²SCAN single point, 2 runs (12 atoms): 11 s (36 k-points) and 14 s (108 k-points) on 4 vCPUs (AMD EPYC).", "Our DFT code, r²SCAN single point with band energies (12 atoms, 36 k-points, bands at 67 k-points): 7 s on 16 vCPUs (AMD EPYC).", "Our DFT code, r²SCAN single point with band energies (12 atoms, 36 k-points, bands at 15 k-points): 12 s on 4 vCPUs (AMD EPYC).", "Our DFT code, HSE06 single point with band energies (12 atoms, 32 k-points, bands at 1 k-point): 89 s on 16 vCPUs (AMD EPYC).", "Our DFT code, r²SCAN single point with band energies (12 atoms, 64 k-points, bands at 4 k-points): 13 s on 4 vCPUs (AMD EPYC).", "Our DFT code, r²SCAN DFPT Γ-point phonons, permittivity and Born charges with their ground state (12 atoms, 48 k-points, further k-points of its own for the field's response): 76 s on 16 vCPUs (AMD EPYC).", "pydefect, finite-size charge corrections, 6 runs: 2 to 3 s each on 4 vCPUs (AMD EPYC), summing to 14 s.", "Its runs, timed or not, include those on the perfect crystal, and the semilocal search for the defect's structures."]}}